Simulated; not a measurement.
{"material": "β-Al₁.₂₅In₀.₂₅Ga₀.₅O₃/β-Al₀.₅In₀.₂₅Ga₁.₂₅O₃ on β-Al₀.₇₅Ga₁.₂₅O₃(001)", "family": "junctions of β-Ga₂O₃'s alloys", "design": {"substrate": "beta-Al0.75Ga1.25O3", "face": "001", "first": "beta-Al1.25In0.25Ga0.5O3", "second": "beta-Al0.5In0.25Ga1.25O3"}, "junction": "β-Al₁.₂₅In₀.₂₅Ga₀.₅O₃/β-Al₀.₅In₀.₂₅Ga₁.₂₅O₃ on β-Al₀.₇₅Ga₁.₂₅O₃(001)", "structure": "β-gallia", "substrate": "β-Al₀.₇₅Ga₁.₂₅O₃", "face": "(001)", "method": {"program": "dft", "version": "0.2.0 for most permittivities and relaxations of superlattices", "settings": "PAW at 520 eV. Each layer is relaxed in r²SCAN as a strained bulk crystal. Its band edges are those of a dielectric-dependent hybrid, which is PBE0 with its share of exact exchange set once to the inverse of the layer's electronic permittivity in r²SCAN. r²SCAN adds the shifts from a finer k-mesh and from spin–orbit coupling. The potentials at the atoms of an r²SCAN superlattice line up the two layers, whose middles are held while the interfaces relax, and the barriers are the mean of its two interfaces'."}, "check_against_measurements": {"summary": "The barrier for electrons was compared with 10 measured junctions of β-(Al,Ga)₂O₃ on β-Ga₂O₃ (Bhuiyan et al., 2020, 2021 and 2023; Wakabayashi et al., 2018), each a valence offset from photoemission plus measured gaps, with up to 52% Al, which was rounded to eighths. Its mean error was 0.07 eV in a value and 0.12 eV in a change between two junctions, but nine of the ten come from one laboratory and are uncertain by 0.15 to 0.2 eV, and four are on (100), which isn't offered here since its calculated value depends by up to 0.2 eV on where the alloy's cell is cut. The barrier for holes, on which the type of alignment rests, failed its check, and the face's effect, alloys with In or more Al, other substrates and the gaps are unchecked.", "properties": {"barrier for electrons": {"bar": "met", "least_change_taken_as_resolved": "0.2 eV"}}, "failed": {"barrier for holes": "an error in a change of 0.133 eV, against a bar of 0.06 and 0.125 for predicting no change"}}, "warnings": "An alloy is one small ordered cell, the interfaces are undoped, and the atoms don't vibrate. Whether a layer could be grown, or would relax its strain, separate or take another structure, is untested.", "definitions": "The barrier for electrons is the second layer's conduction edge less the first's, and that for holes is the first's valence edge less the second's. Of the four methods, the last is the result, and the only one that the check against measurements speaks of. The substrate only sets the lattice in the plane. Strain is positive under tension, against a lattice that in an alloy is interpolated linearly between calculated ones.", "barriers_from_the_first_layer_into_the_second_eV": {"r²SCAN": {"electrons": -0.458, "holes": -0.053}, "HSE06": {"electrons": -0.423, "holes": -0.083}, "dielectric-dependent hybrid": {"electrons": -0.514, "holes": -0.263}, "that hybrid with spin–orbit coupling": {"electrons": -0.514, "holes": -0.263}}, "calculated_alignment": "straddling (type I)", "layers": [{"material": "β-Al₁.₂₅In₀.₂₅Ga₀.₅O₃", "is_an_ordered_model_of_an_alloy": true, "strains_along_the_cell_vectors_in_the_plane_percent": [-0.58, -0.47], "principal_strains_in_the_plane_percent": [-0.58, -0.47], "strain_along_the_growth_percent": 0.56, "mean_bonds_A": {"In–O": 2.123, "Al–O": 1.946, "Al–O in tetrahedra": 1.78, "Ga–O in tetrahedra": 1.834}, "electronic_permittivity_r2scan": 3.31, "share_of_exact_exchange": 0.303, "orbitals_of_the_edges_r2scan": {"valence": {"O 2p": 0.977, "Al 3p": 0.013}, "conduction": {"O 2s": 0.278, "O 2p": 0.116, "In 5s": 0.181, "In 5p": 0.008, "Al 3s": 0.15, "Al 3p": 0.015, "Ga 4s": 0.249}}, "gap_eV": {"r²SCAN": 3.662, "HSE06": 4.759, "dielectric-dependent hybrid": 6.039, "that hybrid with spin–orbit coupling": 6.04}, "structure_before_relaxing_A": {"symbols": ["O", "O", "O", "O", "O", "O", "O", "O", "O", "O", "O", "O", "In", "Al", "Al", "Al", "Al", "Ga", "Al", "Ga"], "cell": [[12.086, 0.0, 0.0], [0.0, 2.991, 0.0], [-1.342277, 0.0, 5.602618]], "positions": [[1.846539, 0.0, 0.616288], [7.889539, 1.4955, 0.616288], [5.649691, 0.0, 1.439873], [11.692691, 1.4955, 1.439873], [9.408547, 0.0, 2.448344], [3.365547, 1.4955, 2.448344], [1.335176, 0.0, 3.154274], [7.378176, 1.4955, 3.154274], [5.094032, 0.0, 4.162745], [-0.948968, 1.4955, 4.162745], [8.897183, 0.0, 4.98633], [2.854183, 1.4955, 4.98633], [7.555285, 0.0, 1.759222], [1.512285, 1.4955, 1.759222], [3.188438, 0.0, 3.843396], [9.231438, 1.4955, 3.843396], [10.723093, 0.0, 1.148537], [4.680093, 1.4955, 1.148537], [0.020629, 0.0, 4.454081], [6.063629, 1.4955, 4.454081]]}, "structure_after_relaxing_A": {"symbols": ["O", "O", "O", "O", "O", "O", "O", "O", "O", "O", "O", "O", "In", "Al", "Al", "Al", "Al", "Ga", "Al", "Ga"], "cell": [[12.086, 0.0, 0.0], [0.0, 2.991, 0.0], [-1.334232, 0.0, 5.616496]], "positions": [[1.785885, -0.0, 0.63558], [7.993934, 1.4955, 0.449103], [5.49086, -0.0, 1.346737], [11.717367, 1.4955, 1.471201], [9.617662, 0.0, 2.566293], [3.237276, 1.4955, 2.428794], [1.284891, -0.0, 3.163929], [7.50134, 1.4955, 3.347318], [4.959772, -0.0, 4.06965], [-0.833169, 1.4955, 4.250623], [9.132419, 0.0, 5.08819], [2.785702, 1.4955, 4.872106], [7.564361, 0.0, 1.802858], [1.440083, 1.4955, 1.780539], [3.102613, -0.0, 3.75643], [9.403315, 1.4955, 3.968202], [10.814725, 0.0, 1.210953], [4.481242, 1.4955, 1.043054], [0.063885, 0.0, 4.51081], [5.973512, 1.4955, 4.402587]]}}, {"material": "β-Al₀.₅In₀.₂₅Ga₁.₂₅O₃", "is_an_ordered_model_of_an_alloy": true, "strains_along_the_cell_vectors_in_the_plane_percent": [-1.93, -2.06], "principal_strains_in_the_plane_percent": [-2.06, -1.93], "strain_along_the_growth_percent": 1.53, "mean_bonds_A": {"In–O": 2.123, "Al–O": 1.94, "Ga–O": 1.981, "Ga–O in tetrahedra": 1.839}, "electronic_permittivity_r2scan": 3.59, "share_of_exact_exchange": 0.278, "orbitals_of_the_edges_r2scan": {"valence": {"O 2p": 0.976, "Ga 4p": 0.007}, "conduction": {"O 2s": 0.296, "O 2p": 0.069, "In 5s": 0.141, "Al 3s": 0.072, "Ga 4s": 0.404, "Ga 4p": 0.013}}, "gap_eV": {"r²SCAN": 3.151, "HSE06": 4.254, "dielectric-dependent hybrid": 5.263, "that hybrid with spin–orbit coupling": 5.264}, "structure_before_relaxing_A": {"symbols": ["O", "O", "O", "O", "O", "O", "O", "O", "O", "O", "O", "O", "In", "Al", "Ga", "Al", "Ga", "Ga", "Ga", "Ga"], "cell": [[12.086, 0.0, 0.0], [0.0, 2.991, 0.0], [-1.362191, 0.0, 5.72497]], "positions": [[1.844349, 0.0, 0.629747], [7.887349, 1.4955, 0.629747], [5.644573, 0.0, 1.471317], [11.687573, 1.4955, 1.471317], [9.399845, 0.0, 2.501812], [3.356845, 1.4955, 2.501812], [1.323965, 0.0, 3.223158], [7.366965, 1.4955, 3.223158], [5.079236, 0.0, 4.253653], [-0.963764, 1.4955, 4.253653], [8.87946, 0.0, 5.095223], [2.83646, 1.4955, 5.095223], [7.549032, 0.0, 1.797641], [1.506032, 1.4955, 1.797641], [3.174777, 0.0, 3.927329], [9.217777, 1.4955, 3.927329], [10.719011, 0.0, 1.173619], [4.676011, 1.4955, 1.173619], [0.004798, 0.0, 4.551351], [6.047798, 1.4955, 4.551351]]}, "structure_after_relaxing_A": {"symbols": ["O", "O", "O", "O", "O", "O", "O", "O", "O", "O", "O", "O", "In", "Al", "Ga", "Al", "Ga", "Ga", "Ga", "Ga"], "cell": [[12.086, 0.0, 0.0], [0.0, 2.991, 0.0], [-1.354026, 0.0, 5.742414]], "positions": [[1.851195, 0.0, 0.693112], [8.022305, 1.4955, 0.508864], [5.475033, 0.0, 1.358879], [11.755918, 1.4955, 1.478019], [9.553272, 0.0, 2.647789], [3.259855, 1.4955, 2.47072], [1.271803, 0.0, 3.166959], [7.47247, 1.4955, 3.404367], [5.040207, 0.0, 4.207705], [-0.922569, 1.4955, 4.333462], [9.030132, 0.0, 5.126944], [2.726092, 1.4955, 5.020083], [7.522173, 0.0, 1.8572], [1.452996, 1.4955, 1.82855], [3.135445, 0.0, 3.852268], [9.348405, 1.4955, 4.020348], [10.743669, 0.0, 1.192936], [4.464026, 1.4955, 1.063135], [0.078912, 0.0, 4.629044], [6.038404, 1.4955, 4.563752]]}}], "superlattice": {"thicknesses_A": {"β-Al₀.₅In₀.₂₅Ga₁.₂₅O₃": 14.4, "β-Al₁.₂₅In₀.₂₅Ga₀.₅O₃": 14.0}, "atoms_held": [1, 4, 7, 10, 13, 16, 19, 21, 23, 25, 26, 28, 31, 34, 37, 39, 41, 44, 46, 48, 51, 53, 54, 56, 58, 60, 63, 66, 69, 72, 75, 78, 80, 82, 85, 88, 91, 93, 95, 98], "structure_before_relaxing_A": {"symbols": ["O", "O", "O", "O", "O", "O", "O", "O", "O", "O", "O", "O", "O", "O", "O", "O", "O", "O", "O", "O", "O", "O", "O", "O", "O", "O", "O", "O", "O", "O", "In", "In", "In", "Al", "Al", "Al", "Ga", "Ga", "Al", "Al", "Ga", "Ga", "Ga", "Ga", "Ga", "Ga", "Ga", "Ga", "Ga", "Ga", "O", "O", "O", "O", "O", "O", "O", "O", "O", "O", "O", "O", "O", "O", "O", "O", "O", "O", "O", "O", "O", "O", "O", "O", "O", "O", "O", "O", "O", "O", "In", "In", "Al", "Al", "Al", "Al", "Al", "Al", "Al", "Al", "Al", "Al", "Ga", "Ga", "Al", "Al", "Al", "Ga", "Ga", "Ga"], "cell": [[12.086, 0.0, 0.0], [0.0, 2.991, 0.0], [5.365355, 0.0, 28.397275]], "positions": [[1.851195, 0.0, 0.693112], [12.583169, 0.0, 6.435526], [11.229143, 0.0, 12.17794], [8.022305, 1.4955, 0.508864], [6.668279, 1.4955, 6.251278], [5.314253, 1.4955, 11.993692], [5.475033, 0.0, 1.358879], [4.121007, 0.0, 7.101293], [2.766981, 0.0, 12.843707], [11.755918, 1.4955, 1.478019], [10.401892, 1.4955, 7.220433], [9.047866, 1.4955, 12.962847], [9.553272, 0.0, 2.647789], [8.199246, 0.0, 8.390203], [6.84522, 0.0, 14.132617], [3.259855, 1.4955, 2.47072], [1.905829, 1.4955, 8.213134], [12.637803, 1.4955, 13.955548], [1.271803, 0.0, 3.166959], [12.003777, 0.0, 8.909373], [7.47247, 1.4955, 3.404367], [6.118444, 1.4955, 9.146781], [5.040207, 0.0, 4.207705], [3.686181, 0.0, 9.950119], [11.163431, 1.4955, 4.333462], [9.809405, 1.4955, 10.075876], [9.030132, 0.0, 5.126944], [7.676106, 0.0, 10.869358], [2.726092, 1.4955, 5.020083], [13.458066, 1.4955, 10.762497], [7.522173, 0.0, 1.8572], [6.168147, 0.0, 7.599614], [4.814121, 0.0, 13.342028], [1.452996, 1.4955, 1.82855], [12.18497, 1.4955, 7.570964], [10.830944, 1.4955, 13.313378], [3.135445, 0.0, 3.852268], [13.867419, 0.0, 9.594682], [9.348405, 1.4955, 4.020348], [7.994379, 1.4955, 9.762762], [10.743669, 0.0, 1.192936], [9.389643, 0.0, 6.93535], [8.035617, 0.0, 12.677764], [4.464026, 1.4955, 1.063135], [3.11, 1.4955, 6.805549], [13.841974, 1.4955, 12.547963], [12.164912, 0.0, 4.629044], [10.810886, 0.0, 10.371458], [6.038404, 1.4955, 4.563752], [4.684378, 1.4955, 10.306166], [9.819704, 0.0, 17.799863], [8.485472, 0.0, 23.416359], [3.941753, 1.4955, 17.613386], [14.693521, 1.4955, 23.229882], [13.524679, 0.0, 18.51102], [12.190447, 0.0, 24.127516], [7.665186, 1.4955, 18.635484], [6.330954, 1.4955, 24.25198], [5.565481, 0.0, 19.730576], [16.317249, 0.0, 25.347072], [11.271095, 1.4955, 19.593077], [9.936863, 1.4955, 25.209573], [10.652942, 0.0, 14.711716], [9.31871, 0.0, 20.328212], [7.984478, 0.0, 25.944708], [4.783391, 1.4955, 14.895105], [15.535159, 1.4955, 20.511601], [14.200927, 1.4955, 26.128097], [14.327823, 0.0, 15.617437], [12.993591, 0.0, 21.233933], [11.659359, 0.0, 26.850429], [8.534882, 1.4955, 15.79841], [7.20065, 1.4955, 21.414906], [5.866418, 1.4955, 27.031402], [6.41447, 0.0, 16.635977], [5.080238, 0.0, 22.252473], [15.832006, 0.0, 27.868969], [12.153753, 1.4955, 16.419893], [10.819521, 1.4955, 22.036389], [9.485289, 1.4955, 27.652885], [15.59818, 0.0, 18.967141], [14.263948, 0.0, 24.583637], [9.473902, 1.4955, 18.944822], [8.13967, 1.4955, 24.561318], [12.470664, 0.0, 15.304217], [11.136432, 0.0, 20.920713], [9.8022, 0.0, 26.537209], [6.685366, 1.4955, 15.515989], [5.351134, 1.4955, 21.132485], [16.102902, 1.4955, 26.748981], [6.762544, 0.0, 18.375236], [5.428312, 0.0, 23.991732], [12.515061, 1.4955, 18.207337], [11.180829, 1.4955, 23.823833], [9.431936, 0.0, 16.058597], [8.097704, 0.0, 21.675093], [6.763472, 0.0, 27.291589], [3.255563, 1.4955, 15.950374], [14.007331, 1.4955, 21.56687], [12.673099, 1.4955, 27.183366]]}, "structure_after_relaxing_A": {"symbols": ["O", "O", "O", "O", "O", "O", "O", "O", "O", "O", "O", "O", "O", "O", "O", "O", "O", "O", "O", "O", "O", "O", "O", "O", "O", "O", "O", "O", "O", "O", "In", "In", "In", "Al", "Al", "Al", "Ga", "Ga", "Al", "Al", "Ga", "Ga", "Ga", "Ga", "Ga", "Ga", "Ga", "Ga", "Ga", "Ga", "O", "O", "O", "O", "O", "O", "O", "O", "O", "O", "O", "O", "O", "O", "O", "O", "O", "O", "O", "O", "O", "O", "O", "O", "O", "O", "O", "O", "O", "O", "In", "In", "Al", "Al", "Al", "Al", "Al", "Al", "Al", "Al", "Al", "Al", "Ga", "Ga", "Al", "Al", "Al", "Ga", "Ga", "Ga"], "cell": [[12.086, 0.0, 0.0], [0.0, 2.991, 0.0], [5.365355, 0.0, 28.397275]], "positions": [[1.819988, -0.0, 0.652698], [12.583169, 0.0, 6.435526], [11.225632, -0.0, 12.190082], [7.988687, 1.4955, 0.497328], [6.668279, 1.4955, 6.251278], [5.323263, 1.4955, 11.989739], [5.471804, -0.0, 1.380653], [4.121007, 0.0, 7.101293], [2.764699, 0.0, 12.835702], [11.759434, 1.4955, 1.514333], [10.401892, 1.4955, 7.220433], [9.055817, 1.4955, 12.966955], [9.545932, -0.0, 2.654072], [8.199246, 0.0, 8.390203], [6.859298, 0.0, 14.137249], [3.256044, 1.4955, 2.453114], [1.905829, 1.4955, 8.213134], [12.624985, 1.4955, 13.979427], [1.277024, 0.0, 3.166732], [12.003777, 0.0, 8.909373], [7.473128, 1.4955, 3.406422], [6.118444, 1.4955, 9.146781], [5.03658, -0.0, 4.213329], [3.686181, 0.0, 9.950119], [11.159993, 1.4955, 4.338601], [9.809405, 1.4955, 10.075876], [9.030132, 0.0, 5.126944], [7.679305, 0.0, 10.870669], [2.726092, 1.4955, 5.020083], [13.451469, 1.4955, 10.766561], [7.52027, -0.0, 1.854724], [6.168147, 0.0, 7.599614], [4.823181, 0.0, 13.337164], [1.461837, 1.4955, 1.812242], [12.18497, 1.4955, 7.570964], [10.835363, 1.4955, 13.325863], [3.132492, -0.0, 3.847371], [13.867419, 0.0, 9.594682], [9.343318, 1.4955, 4.025099], [7.994379, 1.4955, 9.762762], [10.758082, -0.0, 1.229443], [9.389643, 0.0, 6.93535], [8.04196, 0.0, 12.674486], [4.47345, 1.4955, 1.05361], [3.11, 1.4955, 6.805549], [13.828464, 1.4955, 12.557312], [12.164912, 0.0, 4.629044], [10.812837, 0.0, 10.375563], [6.038404, 1.4955, 4.563752], [4.683577, 1.4955, 10.304539], [9.815732, -0.0, 17.791503], [8.485472, 0.0, 23.416359], [3.939009, 1.4955, 17.611887], [14.693521, 1.4955, 23.229882], [13.524679, 0.0, 18.51102], [12.186143, -0.0, 24.125919], [7.665186, 1.4955, 18.635484], [6.330712, 1.4955, 24.256884], [5.565481, 0.0, 19.730576], [16.315745, 0.0, 25.338089], [11.271095, 1.4955, 19.593077], [9.94244, 1.4955, 25.215561], [10.664651, 0.0, 14.703344], [9.31871, 0.0, 20.328212], [7.98831, -0.0, 25.954309], [4.763712, 1.4955, 14.881519], [15.535159, 1.4955, 20.511601], [14.192665, 1.4955, 26.123444], [14.331382, 0.0, 15.606481], [12.993591, 0.0, 21.233933], [11.673574, 0.0, 26.873789], [8.532623, 1.4955, 15.778876], [7.20065, 1.4955, 21.414906], [5.867269, 1.4955, 27.048935], [6.407149, -0.0, 16.637884], [5.080238, 0.0, 22.252473], [15.797286, -0.0, 27.815619], [12.160332, 1.4955, 16.418494], [10.819521, 1.4955, 22.036389], [9.498244, 1.4955, 27.659967], [15.59818, 0.0, 18.967141], [14.252944, -0.0, 24.584482], [9.473902, 1.4955, 18.944822], [8.14144, 1.4955, 24.569885], [12.47903, 0.0, 15.303811], [11.136432, 0.0, 20.920713], [9.813826, 0.0, 26.54607], [6.676691, 1.4955, 15.513604], [5.351134, 1.4955, 21.132485], [16.107225, 1.4955, 26.72392], [6.76256, -0.0, 18.375973], [5.428312, 0.0, 23.991732], [12.514712, 1.4955, 18.207306], [11.180829, 1.4955, 23.823833], [9.430213, 0.0, 16.044406], [8.097704, 0.0, 21.675093], [6.771954, -0.0, 27.313644], [3.251328, 1.4955, 15.95085], [14.007331, 1.4955, 21.56687], [12.689926, 1.4955, 27.216483]]}}, "run_times": ["r²SCAN relaxation of a strained layer in the DFT code, 2 runs (20 atoms): 29 to 31 s each on 16 vCPUs (AMD EPYC).", "r²SCAN bands and permittivity of a strained layer in the DFT code, 2 runs (20 atoms): 79 to 136 s each on 16 vCPUs (AMD EPYC, Intel Xeon).", "r²SCAN, HSE06, dielectric-dependent hybrid and spin–orbit levels of a strained layer in the DFT code, 2 runs (20 atoms): 73 to 76 s each on 16 vCPUs (AMD EPYC).", "r²SCAN relaxation of the superlattice (100 atoms): 68 s on 16 vCPUs (AMD EPYC)."]}